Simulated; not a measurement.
{"step": "Pt(MeCp)(CH3)3* → Pt(cyclo[C(CH2)CHCHCHCH])(CH3)3* + H*", "abbreviations": {"MeCp": "methylcyclopentadienyl, C6H7"}, "face": "PtSi(011)", "about": "Part of a network of reactions for the thermal atomic layer deposition of PtSi on itself. The slab was cut from the crystal at rev-vdW-DF2's lattice (a = 5.657, b = 3.626, c = 5.967 Å), and is 8.2 Å thick, with its lowest 50% of atoms held and Si outermost. In rev-vdW-DF2 it had the lowest surface energy of 37 endings of 9 low-index faces that aren't polar, each in its smallest cell, at chemical potentials midway between those of the film's equilibria with its two neighbouring solids. In rev-vdW-DF2's tests of this slab with Cl, CO and an adatom, a finer k-mesh than the energies' moved an energy of adsorption by up to 0.02 eV (1.4%), and more held layers by 0.11 eV (9.7%), where the percentages are of those energies' mean size.", "method": "Plane-wave PAW DFT in our DFT code. rev-vdW-DF2 made the structures and vibrations, from starts that learned potentials proposed, and r²SCAN+rVV10, optB88-vdW and RPBE are single points on those structures. optB88-vdW is close kin to rev-vdW-DF2, so their agreement shows little, and RPBE has no dispersion, so it binds large fragments too weakly. A star marks what is adsorbed. Each fragment is alone in its cell on a clean face, where a film that grows is crowded and rough. Energies are electronic, with no zero-point energy unless they say so. The slab is Pt48Si48, with its lowest 48 atoms held, in a cell of 1.58 nm² by 30 Å, with a dipole correction. Its k-mesh is 2×2 shifted for structures and 2×2 shifted for energies, which are extrapolated from a Gaussian smearing of 0.2 eV. Each energy had a search for lower electronic states. rev-vdW-DF2's also tested for a magnet, and the other methods have spin only where it found one. Wavenumbers are with the slab held still, so by the reduced mass the stretch of a bond to one of its atoms is too low, by up to about half where that atom is much the lighter. Reactants and products are each at their lowest found, and apart, from runs that aren't among those timed here. For a metal complex that any cycle doses, a whole silane, H2, O2, O3 and N2O, that is only among the forms in which it lands from the gas. Free molecules and solids were relaxed in rev-vdW-DF2 too, in cells and meshes of their own, and each method has one cutoff for them and the slab. Atoms count as bonded within 1.22 times the sum of their covalent radii plus 0.1 Å, and hollows of different stacking aren't told apart.", "search": "The learned potential PET-MAD began 18 scans and 40 guesses with the bonds half made, and refined the lowest, which it also tried at 24 other places. Another learned potential climbed from 32 copies of the lowest tops. DFT tried 3 of the lowest paths, and a lower one may exist. Moves between sites and conformers are taken to be faster than the step. One calculator jumped between all these structures, which is the likely cause of any warning on its trajectory's energy.", "known_errors": ["Against 15 barriers of small molecules on Ru, Rh, Ir and NiAl, derived from measurements (three are those of functionals that match molecular beams, one of them RPBE), the mean absolute error was 0.41 eV (46% of the mean size) in rev-vdW-DF2, 0.50 (55%) in r²SCAN+rVV10, 0.35 (39%) in optB88-vdW and 0.16 (18%) in RPBE. On average rev-vdW-DF2 put the 7 from the gas 0.56 eV (77%) too low, the 5 splittings on the surface 0.29 eV (31%) too low and the 3 recombinations 0.28 eV (22%) too high. In rev-vdW-DF2, 29 differences between them of over 0.2 eV (0.87 on average) were 58% off, and 86% had the right sign. So rev-vdW-DF2 missed our pass mark (0.2 eV and 25%, with differences under 50% off and 85% right in sign). RPBE met it. Trends between faces are barely tested. No measured case had a halogen, a precursor or a large ligand, or was on Mo or a silicide.", "In all 26 whole reactions that were checked against tabulated enthalpies (of metal halides, carbonyls and RuO₄), all four methods put the way from the gaseous precursor to the film too far uphill, by a mean 1.6 to 1.9 eV a molecule (47% to 57% of the mean size). Their spread doesn't show this error, and how it's shared among the steps is unknown.", "A random 162 steps were searched again on PET-MAD alone, about three times as hard and from another seed. In rev-vdW-DF2 its top was over 0.1 eV lower (about 14% of a typical barrier) in 24, and that much higher in 11. Only 10 of the lower ones were converged saddles that lead to the products, and those were at most 0.5 eV lower.", "As a test of the program alone, VASP made r²SCAN+rVV10 single points on the same structures for 1099 steps of smaller fragments without spin. Its barriers differed from our DFT code's by a mean 0.004 eV (0.6% of their mean size), and by at most 0.03."], "outcome": "The top is a saddle that was converged on DFT's forces, with a negative curvature along its mode. DFT relaxations from its two sides gave the structures before and after it. Those could stop at 0.05 eV/Å, so either may be a shelf and no true minimum.", "top_above_the_reactants_eV": {"rev-vdW-DF2": 0.85, "r²SCAN+rVV10": 0.82, "optB88-vdW": 0.86, "RPBE": 0.85, "range": "0.04 eV, 5% of their mean size (0.04 eV without RPBE)"}, "top_above_the_free_molecule_eV": {"rev-vdW-DF2": -0.16, "r²SCAN+rVV10": -0.44, "optB88-vdW": -0.26, "RPBE": 0.92, "range": "1.36 eV, 306% of their mean size (0.28 eV without RPBE)", "signs": "differ, but only by RPBE's"}, "reaction_energy_eV": {"rev-vdW-DF2": -0.86, "r²SCAN+rVV10": -1.14, "optB88-vdW": -0.8, "RPBE": -0.75, "range": "0.39 eV, 44% of their mean size (0.34 eV without RPBE)", "signs": "agree"}, "rates": {"about": "By transition-state theory, at kT/h over the highest in free energy of the top and the two sides, with no tunnelling, diffusion or count of equivalent paths. Where two fragments meet, a constant is per site, and is to be multiplied by both coverages. The adsorbate's atoms vibrate harmonically on a rigid slab, with imaginary modes and those under 50 cm⁻¹ raised to that, which understates the entropy of what is loosely bound.", "°C": [200, 300, 400], "forward": {"rev-vdW-DF2_zero_point_change_to_the_top_eV": -0.18, "rev-vdW-DF2_prefactor_over_the_top_at_300_°C_per_s": "3.1e+12", "log10_rate_constant_per_s": {"rev-vdW-DF2": [5.3, 6.6, 7.5], "r²SCAN+rVV10": [5.6, 6.8, 7.7], "optB88-vdW": [5.2, 6.5, 7.5], "RPBE": [5.3, 6.6, 7.5], "range": [0.4, 0.3, 0.2], "range_without_RPBE": [0.4, 0.3, 0.2]}}, "backward": {"rev-vdW-DF2_zero_point_change_to_the_top_eV": -0.1, "rev-vdW-DF2_prefactor_over_the_top_at_300_°C_per_s": "4.1e+13", "log10_rate_constant_per_s": {"rev-vdW-DF2": [-3.7, -0.6, 1.6], "r²SCAN+rVV10": [-6.3, -2.7, -0.2], "optB88-vdW": [-3.0, -0.1, 2.0], "RPBE": [-2.5, 0.4, 2.4], "range": [3.8, 3.1, 2.6], "range_without_RPBE": [3.3, 2.6, 2.2]}}, "from_the_gas": {"about": "Of an ideal gas that is trapped at every collision, and then either leaves or takes this step, on 15 sites a nm².", "collisions_per_site_and_s_at_10_Pa": [4500.0, 4100.0, 3800.0], "log10_chance_per_collision": {"rev-vdW-DF2": [-2.8, -3.2, -3.5], "r²SCAN+rVV10": [-0.3, -0.9, -1.5], "optB88-vdW": [-1.8, -2.4, -2.8], "RPBE": [-14.3, -12.7, -11.6], "range": [14.0, 11.8, 10.1], "range_without_RPBE": [2.5, 2.3, 2.0]}}}, "in_rev-vdW-DF2": {"apart": {"Pt(MeCp)(CH3)3*": "C to 1 Si", "Pt(cyclo[C(CH2)CHCHCHCH])(CH3)3*": "C to 1 Si (×2)", "H*": "H to 1 Si"}, "along_the_path": {"before": {"eV_against_the_top_on_the_structures_mesh": -0.8, "parting_C14–H15_Å": 1.11, "bonded": "C to 1 Si"}, "top": {"eV_against_the_top_on_the_structures_mesh": 0.0, "parting_C14–H15_Å": 1.6, "bonded": "H to 1 Si; C to 1 Si"}, "after": {"eV_against_the_top_on_the_structures_mesh": -0.61, "parting_C14–H15_Å": 2.9, "bonded": "C to 1 Pt; H to 1 Si; C to 1 Si"}}, "at_the_top": {"bonds_to_the_slab_Å": {"H15–Si(s)": [1.61], "C25–Si(s)": [1.99]}, "own_bonds_Å": {"Pt1–C2": 2.08, "Pt1–C6": 2.05, "Pt1–C10": 2.08, "C14–C18": 1.39, "Pt1–C19": 2.3, "C18–C19": 1.45, "Pt1–C21": 2.26, "C19–C21": 1.43, "Pt1–C23": 2.33, "C21–C23": 1.42, "C18–C25": 1.51, "C23–C25": 1.5}, "bader_charge_e": -0.65, "bader_charges_e": {"Pt1": 0.47, "C2": -0.11, "C6": -0.04, "C10": -0.09, "C14": -0.05, "C18": -0.06, "C19": -0.1, "C21": -0.07, "C23": -0.11, "C25": -0.52}, "work_function_eV": {"clean": 5.07, "with_it": 4.37}, "largest_move_of_a_slab_atom_Å": 0.1, "wavenumbers_cm-1": "759i 19 29 39 59 63 74 79 98 106 133 140 159 173 234 244 276 282 313 359 450 516 525 543 557 564 625 651 753 770 778 795 804 826 828 833 837 855 861 893 914 946 978 1023 1033 1054 1173 1190 1202 1214 1241 1262 1319 1356 1380 1399 1401 1406 1409 1415 1422 1426 1545 2930 2937 2943 2966 3012 3025 3026 3033 3041 3042 3056 3111 3121 3121 3133", "structure_Å": "Pt1 0.00 0.00 4.37; C2 0.88 0.89 6.03; H3 1.97 0.85 5.89; H4 0.56 1.94 6.08; H5 0.62 0.39 6.97; C6 -1.87 0.10 5.19; H7 -2.30 1.05 4.86; H8 -1.81 0.08 6.29; H9 -2.48 -0.74 4.83; C10 0.09 -1.77 5.46; H11 -0.49 -2.54 4.93; H12 1.16 -2.05 5.48; H13 -0.28 -1.66 6.48; C14 2.98 0.55 2.76; H15 3.67 1.17 1.46; H16 3.64 -0.32 2.77; H17 3.29 1.40 3.36; C18 1.63 0.37 2.48; C19 0.59 1.38 2.63; H20 0.77 2.44 2.79; C21 -0.67 0.77 2.36; H22 -1.63 1.29 2.33; C23 -0.48 -0.62 2.18; H24 -1.27 -1.33 1.91; C25 0.98 -0.87 1.91; H26 1.38 -1.82 2.28; Si(s) 3.74 1.56 -0.10; Si(s) 1.24 -0.99 -0.06"}}, "notes": ["Pt(MeCp)(CH3)3* is taken as it lands from the gas, with no full bond from its Pt to the slab. A form with one may be much lower, and may be the one in which it lands on another face."], "doubts": ["Some of these results are doubtful; see the notes after them."], "notes_on_the_results": {"doubts": ["Pt(cyclo[C(CH2)CHCHCHCH])(CH3)3* has a pose 0.97 eV lower in rev-vdW-DF2 that counts as broken, though its Pt–C distance is only 2.72 Å, so its energy depends on where a bond is taken to end."]}, "run_times": ["a search for a fragment's poses with the learned potential PET-MAD (122 atoms): 1,236 s on 16 vCPUs (AMD EPYC).", "a search for a step's saddles with the learned potential PET-MAD (122 atoms): 1,145 s on 16 vCPUs (AMD EPYC).", "rev-vdW-DF2 search for a saddle and its ends in our DFT code, with the learned potential PET-MAD choosing the steps, 2 runs (122 atoms): 1,310 to 2,312 s each on 16 vCPUs (AMD EPYC).", "rev-vdW-DF2 relaxation of a slab in our DFT code (96 atoms): 43 s on 16 vCPUs (AMD EPYC).", "rev-vdW-DF2 single point on a slab in our DFT code, with a search for lower electronic states, 3 runs (96 to 122 atoms): 36 to 519 s each on 16 vCPUs (AMD EPYC, Intel Xeon).", "r²SCAN+rVV10 single point on a slab in our DFT code, with a search for lower electronic states, 2 runs (96 to 122 atoms): 159 to 715 s each on 16 vCPUs (AMD EPYC, Intel Xeon).", "optB88-vdW single point on a slab in our DFT code, with a search for lower electronic states, 2 runs (96 to 122 atoms): 48 to 51 s each on 16 vCPUs (AMD EPYC).", "RPBE single point on a slab in our DFT code, with a search for lower electronic states, 2 runs (96 to 122 atoms): 34 to 63 s each on 16 vCPUs (AMD EPYC, Intel Xeon).", "searches for saddles and their ends with a learned potential, and not DFT (122 atoms): 26 s on one shared H100.", "rev-vdW-DF2 force constants of an adsorbate by finite differences in our DFT code, 5 runs (122 atoms): 624 to 2,851 s each on 16 vCPUs (AMD EPYC, Intel Xeon)."]}